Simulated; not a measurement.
{"formula": "CaNi5As2", "space_group": "Immm", "property": "Bader charges", "method": {"name": "r²SCAN, with Bader's analysis of the density", "program": "our DFT code", "known_error": "In our tests on over 100 crystals, our DFT code's and VASP's mean charges of an element differed by 0.01 e in the median, and by about 0.3 e at most, in perchlorates, where our DFT code's match a calculation with all the electrons."}, "notes": ["A Bader charge is not an oxidation state: in a salt it's usually smaller, and in an alloy it also counts how the atoms share the space.", "Our own script averages the atoms' charges, and gives any maximum of the density on a bond between two like atoms of a non-metal or metalloid to those atoms.", "Electrons between the atoms, as in an electride, count as an atom's unless the density has a maximum there."], "caution": "The crystal's structure or ground state is in some doubt; see the notes after the results.", "structure": {"cell": {"a": 3.724, "b": 6.623, "c": 9.028}, "sites": [["Ca", "2a", 0, 0, 0], ["Ni", "2d", 0.5, 0, 0.5], ["Ni", "8l", 0, 0.1841, 0.3547], ["As", "4j", 0.5, 0, 0.249]], "relaxed_in": "r²SCAN", "starting_structure": "a calculated one from the Alexandria database"}, "values": {"mean_charges_e": {"Ca": 1.38, "Ni": -0.07, "As": -0.52}, "mean_basin_volumes_Å3": {"Ca": 12.5, "Ni": 12.9, "As": 17.0}}, "ground_state": {"method": "r²SCAN", "program": "our DFT code", "energy_above_hull_meV_per_atom": 69, "magnetic_order": "ferromagnetic", "kind_of_order_is_decided_in_this_method": false}, "notes_on_the_results": {"notes": ["The remaining notes are on the crystal's structure and ground state.", "The magnetic order is undecided, since the lowest states are too close to rank with confidence. DFT often gives a metal weak moments that the real one lacks, so this one's may not be real."]}, "run_times": {"this_property": ["Our DFT code, r²SCAN single point with Bader charges (8 atoms, 864 k-points, spin-polarised): 47 s on 16 vCPUs (AMD EPYC)."]}}